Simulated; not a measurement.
{"formula": "Sc2IrCuIn4", "space_group": "Amm2", "property": "Mössbauer parameters", "of": {"nucleus": "193Ir"}, "method": {"name": "r²SCAN", "program": "dft", "known_error": "These runs use's own PAW data, which differ from the ground state's."}, "notes": ["Spin–orbit coupling is left out, which can move the gradients at and beside Ir and In. In our tests it moved some heavy elements' by next to nothing, and Bi's in Bi₂Se₃ by over half."], "structure": {"cell": {"a": 7.471, "b": 4.215, "c": 10.148}, "sites": [["Sc", "2a", 0, 0, 0], ["Sc", "2b", 0.5, 0, 0.1475], ["Ir", "2a", 0, 0, 0.2947], ["Cu", "2b", 0.5, 0, 0.8615], ["In", "4c", 0.2054, 0, 0.7133], ["In", "4c", 0.3043, 0, 0.439]], "relaxed_in": "r²SCAN", "starting_structure": "a calculated one from the Open Quantum Materials Database"}, "values": {"sites": {"Ir": {"isomer_shift_mm_per_s": -0.13, "quadrupole_splitting_mm_per_s": 1.99, "Vzz_1e21_V_per_m2": 12.5, "asymmetry": 0.44, "Vzz_axis": "along a"}}}, "ground_state": {"method": "r²SCAN", "program": "dft", "energy_above_hull_meV_per_atom": 51, "magnetic_order": "none"}, "notes_on_the_results": {"notes": ["The parameters are for atoms at rest. Velocities are for the γ ray of 73 keV. The splitting has the sign of eQVzz, for the ground level's tabulated quadrupole moment Q of +751 mb (Stone, IAEA, INDC(NDS)-0833, 2021).", "By Löwdin's projections in the DFT code, Ir's d orbitals hold 8.22 electrons, and dxy + dx²−y² − (dxz + dyz)/2 − dz² is +0.08, with z along the axis of Vzz. These counts move charge from anions to cations, so they compare only between sites with like neighbours, and to about 0.03 electron. A positive imbalance makes Vzz more positive, but uneven p orbitals, which aren't counted, often outweigh it.", "The isomer shift is against Ir metal, from the density at the nucleus by a straight line that is fitted to the measured shifts of 7 sites. So few sites make the known error itself unsure, and five of them are complex ions, which we calculated in salts of our own choice."]}, "run_times": {"this_property": ["r²SCAN single point with electric field gradients (8 atoms, 2,520 k-points): 98 s on 4 vCPUs (Intel Xeon).", "r²SCAN single point with electric field gradients on a coarser k-mesh as a check (8 atoms, 1,344 k-points): 1.8 min on 4 vCPUs (Intel Xeon).", "r²SCAN single point (8 atoms, 540 k-points): 46 s on 4 vCPUs (Intel Xeon).", "Together these used 17 vCPU-minutes."]}}